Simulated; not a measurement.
{"formula": "SnSe", "space_group": "Cmcm", "property": "point defect", "of": {"defect": "As on Se's site"}, "method": {"name": "HSE06 supercell at one k-point, with the atoms held where r²SCAN+rVV10 left them after a search in PBEsol, and corrected for its size", "program": "VASP 6.6.1, with our DFT code for the band gap and the permittivities, and pydefect 0.10.1 for the correction", "known_error": "Only two deep acceptors' levels were checked, which were 0.06 and 0.13 eV deeper than measured."}, "notes": ["Only the nearest neighbours are listed, so longer bonds may be left out.", "A shallow level's depth isn't the hybrid's own, since the model takes its mass and permittivity from the study in r²SCAN.", "The remaining notes are on the crystal's structure and ground state.", "A real form can lie above another if it is made at high pressure or temperature. DFT can also misrank two forms, as r²SCAN puts rutile above anatase, and hcp Co above bcc."], "caution": "Some of these results are doubtful; see the notes after them.", "structure": {"cell": {"a": 4.249, "b": 11.787, "c": 4.224}, "sites": [["Sn", "4c", 0, 0.1252, 0.25], ["Se", "4c", 0, 0.3547, 0.25]], "relaxed_in": "r²SCAN+rVV10", "starting_structure": "a calculated one from the Materials Project"}, "values": {"host_band_gap_eV": 0.48, "stable_charges": [0, -1], "transition_levels": [{"charges": "0/-1", "above_valence_band_eV": 0.0, "below_conduction_band_eV": 0.48, "kind": "shallow acceptor"}]}, "ground_state": {"method": "r²SCAN+rVV10", "program": "our DFT code", "energy_above_hull_meV_per_atom": 20, "magnetic_order": "none"}, "notes_on_the_results": {"notes": ["By its imaginary polar vibration the perfect crystal would distort at 0 K, and these numbers are for the undistorted form.", "Charges from +1 to −1 were calculated, in a supercell of 48 atoms whose images lie 11.8 Å apart. There, at one mean-value k-point, away from Γ, VASP relaxed six defect structures with PBEsol, and then, with r²SCAN+rVV10, the best at each charge that the defect held. A relaxation stops, often at its first step in the second functional, once it is predicted to gain under 4 meV more in the first or 8 meV in the second, and that gain is counted. One that runs out of steps may have up to 50 meV left. The size correction (after Kumagai and Oba) uses a static permittivity taken as 21 to over 200 by axis. In our DFT code's perturbation theory with r²SCAN a polar vibration is imaginary, at 68i cm⁻¹, so the crystal has no static permittivity of its own, and that vibration is taken as real and very soft.", "VASP then ran HSE06 on three of the defect's structures and on the perfect cell, with the atoms held. Those are the states that were stable in r²SCAN or might become so, and the hybrid hasn't tested any other charge. The valence-band top is the perfect cell's highest level, moved by r²SCAN's step from its k-point to the true top, and the gap of 0.5 eV is HSE06's by our DFT code. These values leave out spin–orbit coupling, which narrows the ground state's gap by 0.03 eV.", "As the Fermi level rises through the gap, the defect's charge goes from 0 to −1. (0/−1) is shallow: no deeper state of its hole was found, and a hydrogen-like model with a calculated band mass of 0.13 free-electron masses binds it by under 0.01 eV. No positive state was found to be stable in the gap (though the crossing (+1/−1) lies only 0.06 eV inside the valence band).", "Counting from the valence-band top, the study from r²SCAN+rVV10's energies, in the same gap, has (0/−1) shallow, under 0.01 eV from the valence-band top by a hydrogen-like model.", "At a charge of −1, it has 5 Sn at 2.70 to 3.10 Å, where Se had 5 Sn at 2.70 to 3.01 Å.", "The remaining notes are on the crystal's structure and ground state.", "The crystal lies 20 meV per atom above another structure of this formula, one from the Materials Project in space group Pnma.", "In r²SCAN+rVV10, a gap as narrow as this crystal's is often half the real one, or less."]}, "run_times": {"this_property": ["Our DFT code, r²SCAN single point, 2 runs (4 atoms): 4 s (120 k-points) and 7 s (420 k-points) on 4 vCPUs (AMD EPYC).", "Our DFT code, r²SCAN single point with band energies, 4 runs (4 atoms): from 5 s (192 k-points, bands at 4 k-points) to 12 s (216 k-points, bands at 203 k-points) on 4 vCPUs (AMD EPYC), summing to 30 s.", "Our DFT code, HSE06 single point with band energies (4 atoms, 189 k-points, bands at 10 k-points): 87 s on 16 vCPUs (AMD EPYC).", "Our DFT code, r²SCAN DFPT Γ-point phonons, permittivity and Born charges with their ground state (4 atoms, 420 k-points, 990-point k-mesh for the density and further k-points of its own for the field's response): 77 s on 16 vCPUs (AMD EPYC).", "pydefect, finite-size charge corrections, 8 runs: 2 to 4 s each on 4 vCPUs (AMD EPYC), summing to 24 s.", "Its runs, timed or not, include those on the perfect crystal, and the semilocal search for the defect's structures."]}}